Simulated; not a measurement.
{"formula": "Rb6Sn5I6F10", "space_group": "C2/m", "property": "lattice thermal conductivity", "of": {"temperature_K": 300}, "method": {"name": "the phonons' Boltzmann equation with three-phonon, four-phonon and isotope scattering, and wave-like tunnelling between branches, on forces from r²SCAN+rVV10", "program": "The DFT code, phono3py 4.13 and FourPhonon 1.3, with our own scripts for the force constants", "known_error": "In our tests near 300 K, some in PBEsol, crystals that were too anharmonic for this method or had imaginary modes came out at 0.3 to 4 times the measured value."}, "notes": ["The crystal is taken as perfectly ordered, and any mixing of its elements on one kind of site, as in a solid solution, would usually lower the conductivity, and greatly if their masses differ widely.", "An element's sites are numbered in the order in which the structure lists them.", "Wavevectors q are in the reciprocal axes of the conventional cell.", "The values leave out spin–orbit coupling.", "The remaining notes are on the crystal's structure and ground state.", "The gap of a halide in r²SCAN+rVV10 is typically 25 to 35% too narrow, by our tests.", "With spin–orbit coupling a gap in r²SCAN+rVV10 is usually too narrow, so it needn't be nearer the real one than the gap without."], "caution": "Some of these results are doubtful; see the notes after them.", "values": {"conductivity_W_per_m_K": null}, "structure": {"cell": {"a": 20.319, "b": 6.372, "c": 12.493, "beta": 108.79}, "sites": [["Rb", "4i", 0.1089, 0, 0.5678], ["Rb", "4i", 0.2404, 0, 0.3624], ["Rb", "4i", 0.3921, 0, 0.1793], ["Sn", "2a", 0, 0, 0], ["Sn", "4i", 0.2592, 0, 0.8528], ["Sn", "4i", 0.3913, 0, 0.6596], ["I", "2b", 0, 0.5, 0], ["I", "2d", 0, 0.5, 0.5], ["I", "4i", 0.0116, 0, 0.2575], ["I", "4i", 0.1609, 0, 0.0422], ["F", "4i", 0.2958, 0, 0.7093], ["F", "8j", 0.1648, 0.2829, 0.4555], ["F", "8j", 0.1908, 0.2194, 0.757]], "relaxed_in": "r²SCAN+rVV10", "starting_structure": "a calculated one from the Materials Cloud three-dimensional crystals database, as copied in the data set Massive Atomic Diversity"}, "ground_state": {"method": "r²SCAN+rVV10", "program": "dft", "energy_above_hull_meV_per_atom": 0, "magnetic_order": "none"}, "notes_on_the_results": {"notes": ["The conductivity isn't settled, since at 300 K the calculated widths of its phonons are on average 11.5% of their frequencies, and we trust this perturbation theory only up to 8%. Without four-phonon scattering, whose calculated rates are unsure once they are so high, the mean width would be 7.6%. The fitted force constants give no imaginary phonon.", "The solution itself came to 0.38 W/(m K), as a mean over directions. That and the figures below may be far off, and count as no values. In our tests, crystals that were too anharmonic mostly came out at 0.4 to 0.9 times their measured conductivities, but CuI at 4 times. The force constants were fitted to the forces in 70 randomly displaced supercells, with Born charges found by perturbation theory with r²SCAN.", "By direction, the solution came to 0.38 W/(m K) along a, 0.42 along b and 0.38 along c, and its principal values are 0.28, 0.42 and 0.43. The lowest lies 35° from the normal to b and c.", "The heat capacity is 1.38 MJ/(m³ K). In displacements as large as classical thermal motion's, the cubic forces are 29% of the harmonic ones. The strongest bonds set that figure, which says little of a loosely held atom. Over all the modes, most of which carry little heat, the phonons' widths are on average 11.5% of their frequencies, and would be 7.6% without four-phonon scattering. Four-phonon collisions make 23% of the scattering of those that carry the heat.", "Half of the heat is carried by phonons below 21 cm⁻¹, and nine tenths below 86, in a spectrum that reaches 466 and whose widest gap runs from 278 to 347. Half is carried by free paths of over 3.6 nm, in modes that hold 0.82% of the heat capacity. Half is carried by phonons that are faster than 1.3 km/s, and half by those that live longer than 2.7 ps. These medians follow whichever modes still carry the heat, so more scattering can raise them.", "By frequency, in steps of 50 cm⁻¹ from zero, the shares of the heat are 78, 15, 1, 1, 1, 0 and 0%, with 5% above 350. By branch, counted from the lowest at each wavevector, the first 6 carry 20, 23, 16, 4, 2 and 2%, and the other 75 together 33%.", "These are the 8 modes with the largest shares of the heat on this mesh of 210 wavevectors, each with its number of equivalent wavevectors, its frequency, speed and lifetime, and their joint share: branch 2 at q = (0, 0, 1/5), ×2, 9 cm⁻¹, 2.0 km/s, 19 ps, 4.1%; branch 3 at q = (1/3, 0, 0), ×2, 12 cm⁻¹, 2.3 km/s, 13 ps, 3.6%; branch 3 at q = (0, 0, 1/5), ×2, 14 cm⁻¹, 2.5 km/s, 9.8 ps, 3.2%; branch 2 at q = (1/3, 0, 0), ×2, 9 cm⁻¹, 1.8 km/s, 18 ps, 3.1%; branch 1 at q = (1/3, 0, 0), ×2, 8 cm⁻¹, 1.4 km/s, 18 ps, 2.0%; branch 1 at q = (1/3, 1/7, −1/5), ×4, 11 cm⁻¹, 1.6 km/s, 7.3 ps, 2.0%; branch 3 at q = (1/3, 0, −1/5), ×2, 20 cm⁻¹, 2.6 km/s, 5.2 ps, 1.9%; branch 1 at q = (1/3, 0, −1/5), ×2, 6 cm⁻¹, 1.5 km/s, 15 ps, 1.9%. The modes nearest Γ also stand for the longer waves that the mesh misses, so their shares, and those of the lowest frequencies, depend on the mesh. The four-phonon rates are sampled at random, so the lifetime and share of a mode that is scattered mostly that way can be far off.", "It would be 15% higher without four-phonon scattering, the same with one isotope of each element, and the same by relaxation times, which treat every collision as resisting the flow. Tunnelling between modes gives 60% of it, or 0.23 W/(m K), which is left out of the shares of the heat above. Our own correction for the longest sound waves, which phono3py's mesh samples poorly, gives 6% of the conductivity. In grains of 100 nm, whose walls scatter every phonon, it is 0.37 W/(m K), or 97% as much. That includes 0.23 W/(m K) of tunnelling, which was calculated again with the walls' scattering added to the modes' widths. Of the heat in those grains, tunnelling aside, half is carried below 22 cm⁻¹ and nine tenths below 91, and the lowest three branches carry 55%. With tunnelling, the conductivity within such a grain is 0.36 W/(m K) along a, 0.42 along b and 0.36 along c. Tunnelling isn't calculated again for the mean values without four-phonon scattering and with one isotope of each element, but is held at 0.23 W/(m K).", "By the fitted force constants, the lowest optical mode at Γ is 26 cm⁻¹, with 76% of its kinetic energy on I (45% on I4 and 30% on I3), 10% on Rb and 10% on Sn; and the lowest mode of the waves that double the cell, at q = (1, 0, 1/2), is 8 cm⁻¹, with 47% of its kinetic energy on I (23% on I4 and 15% on I1), 29% on Sn (10% on Sn2) and 14% on Rb. Under 40 cm⁻¹ the fit can be off by tens of cm⁻¹, and can hide a weak instability. A mode can be low because its atoms are heavy, so these shares needn't show which atom is held most loosely.", "At 300 K its phonons are strongly damped. Heat then also shifts their frequencies, which is left out, and can change the value by a third or more.", "In its harmonic spectrum, by frozen waves, a mode at Γ or on the zone's boundary is too soft, beside the calculation's noise, to be sure of its frequency or that it's real.", "The remaining notes are on the crystal's structure and ground state.", "The ground state's band edges weren't searched for again with spin–orbit coupling, so its gap with that may be too wide."]}, "run_times": {"this_property": ["Drawing of randomly displaced supercells: 2 s on 4 vCPUs (AMD EPYC).", "r²SCAN+rVV10 single point, 74 runs: from 14 s (81 atoms, 4 k-points) to 3.0 min (135 atoms, 2×2×2 k-mesh) on 16 vCPUs, summing to 73 min.", "r²SCAN DFPT permittivity and Born charges with their ground state (27 atoms, 24 k-points, 96-point k-mesh for the field's response in a reduced basis): 15 min on 16 vCPUs (Intel Xeon).", "phono3py and FourPhonon, phonon Boltzmann transport with three-phonon scattering and randomly sampled four-phonon processes, after a fit of force constants to given forces (27 atoms, 210 three-phonon q-points): 14 min on 16 vCPUs (AMD EPYC).", "Together these used 27 vCPU-hours."]}}